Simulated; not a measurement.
{"formula": "SrAl2H8", "space_group": "C2/m", "property": "spin–orbit splittings at the band edges", "method": {"name": "r²SCAN with spin–orbit coupling", "program": "dft", "known_error": "In our tests on 11 semiconductors with no atom heavier than tellurium, r²SCAN's split-off energies were typically 5% under the measured ones (in Carrier and Wei, arXiv:cond-mat/0403409), while its gaps are usually too narrow, and its spin splittings have had only one test against measurement (Sakano et al., arXiv:1205.3005)."}, "notes": ["The bands, and so the gap, were made self-consistent with spin–orbit coupling, with no atom moved.", "The crystal has an inversion, which with time reversal keeps every level twofold, so no band's spins are split.", "Coordinates of k are in the reciprocal axes of the conventional cell.", "The remaining notes are on the crystal's structure and ground state.", "The gap in r²SCAN is typically 20 to 30% too narrow, by our tests."], "structure": {"cell": {"a": 12.306, "b": 4.904, "c": 4.646, "beta": 110.81}, "sites": [["Sr", "2a", 0, 0, 0], ["Al", "4i", 0.3447, 0, 0.3992], ["H", "4i", 0.2062, 0, 0.322], ["H", "4i", 0.4123, 0, 0.7727], ["H", "8j", 0.1124, 0.2302, 0.7259]], "relaxed_in": "r²SCAN", "starting_structure": "a calculated one, made by putting other elements into a structure from the Materials Project or the Crystallography Open Database and relaxing it with the learned potential PET-OMat"}, "values": {"r²SCAN_gap_without_the_coupling_eV": 4.0, "r²SCAN_gap_with_the_coupling_eV": 4.0, "valence_top_at": "near k = (0.19, 0.26, −0.22)", "conduction_bottom_at": "Γ", "valence_spin_splitting_meV": 0, "valence_spin_splitting_coefficient_α_eV_Å": 0, "conduction_spin_splitting_meV": 0, "conduction_spin_splitting_coefficient_α_eV_Å": 0}, "ground_state": {"method": "r²SCAN", "program": "dft", "energy_above_hull_meV_per_atom": 41, "magnetic_order": "none"}, "notes_on_the_results": {"notes": ["Without the coupling, neither edge is a threefold level that lies clear of the other bands, so no split-off energy is given."]}, "run_times": {"this_property": ["r²SCAN+SOC single point with band energies (11 atoms, 75 k-points, with a search for the band edges over many further k-points): 6 s on 16 vCPUs (Intel Xeon)."]}}